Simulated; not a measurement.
{"formula": "In2SiS3", "space_group": "P-1", "property": "dielectric response", "method": {"name": "r²SCAN perturbation theory for the field, and r²SCAN+rVV10 finite displacements for the vibrations, at 0 K", "program": "dft", "known_error": "In our tests against measurements, in r²SCAN, electronic permittivities of main-group and closed-shell compounds were typically 4% too high (65 crystals)."}, "notes": ["In our tests on crystals that have gaps under 1.5 eV and no Pb or Bi, the electronic permittivity was up to 40% off.", "The indices and the reflectance, at normal incidence, hold well below the gap and above the vibrations, and the polarisability is by Clausius and Mossotti's relation. A single permittivity is a mean over directions, and the single index and the reflectance follow from the mean electronic permittivity. The principal indices are listed lowest first, and the birefringence is their spread.", "Tensors have x along a and y in the plane of a and b, and a Born tensor is that of the atom at its site's listed position, with a row for each direction of the field. An element's sites are numbered in the structure's order.", "The listed frequencies are harmonic, at Γ and transverse, with each degenerate set given once. Stability away from Γ wasn't calculated.", "The remaining notes are on the crystal's structure and ground state.", "The gap in r²SCAN+rVV10 is typically 20 to 30% too narrow, by our tests."], "caution": "Some of these results are doubtful; see the notes after them.", "structure": {"cell": {"a": 6.272, "b": 6.607, "c": 8.201, "alpha": 113.68, "beta": 93.75, "gamma": 101.52}, "sites": [["In", "2i", -0.0137, 0.1159, 0.3459], ["In", "2i", 0.2857, 0.738, 0.097], ["Si", "2i", 0.4506, 0.5716, 0.6821], ["S", "2i", 0.1219, 0.517, 0.724], ["S", "2i", 0.3246, 0.2708, 0.0784], ["S", "2i", 0.4984, 0.7499, 0.5097]], "relaxed_in": "r²SCAN+rVV10", "starting_structure": "a calculated one from the Alexandria database"}, "values": {"static_permittivity": null, "electronic_permittivity": 7.98, "ionic_permittivity": null, "refractive_index": 2.83, "principal_refractive_indices": [2.621, 2.813, 3.027], "birefringence": 0.407, "reflectance_below_the_gap": 0.228, "electronic_polarisability_Å3_per_formula_unit": 25.1, "static_permittivity_tensor": null, "electronic_permittivity_tensor": [[7.55, -0.58, -0.83], [-0.58, 7.84, 0.15], [-0.83, 0.15, 8.56]], "born_charges_e": [{"site": "In1", "mean": 2.32, "tensor": [[2.26, -0.67, -0.04], [-0.43, 2.6, 0.34], [-0.01, 0.28, 2.09]]}, {"site": "In2", "mean": 2.2, "tensor": [[1.73, -0.06, -0.46], [-0.07, 2.11, -0.1], [-0.48, -0.3, 2.76]]}, {"site": "Si", "mean": 2.39, "tensor": [[2.62, 0.49, -0.39], [-0.06, 1.26, -0.22], [-0.18, 0.01, 3.29]]}, {"site": "S1", "mean": -2.57, "tensor": [[-2.46, 0.32, 0.02], [0.41, -2.14, -0.31], [-0.04, -0.12, -3.13]]}, {"site": "S2", "mean": -2.58, "tensor": [[-2.48, 0, 0.28], [0.17, -2.44, 0.24], [0.17, 0.19, -2.81]]}, {"site": "S3", "mean": -1.76, "tensor": [[-1.69, -0.08, 0.59], [-0.01, -1.39, 0.05], [0.55, -0.06, -2.21]]}], "infrared_active_frequencies_cm-1": [19, 48, 52, 58, 82, 113, 129, 131, 185, 218, 240, 373, 493, 517, 559], "permittivity_that_each_adds": null, "other_optical_frequencies_cm-1": [31, 44, 45, 52, 56, 76, 84, 116, 122, 169, 175, 209, 227, 279, 387, 404, 544, 571], "highest_polar_longitudinal_frequency_cm-1": 579}, "ground_state": {"method": "r²SCAN+rVV10", "program": "dft", "energy_above_hull_meV_per_atom": 90, "magnetic_order": "none"}, "notes_on_the_results": {"notes": ["Light that passes straight through the layers has indices of 2.692 and 2.916, which differ by 0.224.", "The static permittivity is too unsure to count as a result. A polar vibration, at 19 cm⁻¹, is too near zero to tell whether the crystal would distort, since for such a vibration a real frequency under 20 cm⁻¹ can't be told from an imaginary one. As calculated, the static permittivity would be principal values of 14.8, 39.8 and 103, with a mean of 52.6. The polar vibrations' mean frequency, weighted by what each adds and taken over inverse squares, is only roughly 24 cm⁻¹.", "The lowest optical vibration's kinetic energy is 68% In and 26% S, and the highest one's 67% Si and 32% S.", "The structure's symmetry forbids piezoelectricity.", "The remaining notes are on the crystal's structure and ground state.", "Another structure of this formula, one built by analogy with a form of Tl₂SiS₃, in space group P-1 too but with its atoms arranged differently, lies 6 meV per atom below the crystal."]}, "run_times": {"this_property": ["r²SCAN+rVV10 finite-difference Γ-point phonons with their ground state (12 atoms, 60 k-points): 8 s on one H100 GPU.", "r²SCAN DFPT permittivity and Born charges with their ground state (12 atoms, 60 k-points, further k-points of its own for the field's response): 3.1 min on 4 vCPUs (Intel Xeon Platinum 8488C).", "Together these used 13 vCPU-minutes and 8 s of an H100."]}}